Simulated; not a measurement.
{"formula": "KLaS2", "space_group": "R-3m", "property": "band gap under pressure", "method": {"name": "r²SCAN+rVV10, from cells of slightly less and more volume with the shape and atoms relaxed, at 0 K", "program": "dft", "known_error": "In our tests of r²SCAN on nine mostly stiff crystals without moments, the gap's dE/d ln V was on average 1.0 eV from the measured one and its dE/dP 7 meV per GPa, though a soft crystal's error per GPa can be many times that."}, "notes": ["The remaining notes are on the crystal's structure and ground state.", "The gap in r²SCAN+rVV10 is typically 20 to 30% too narrow, by our tests."], "structure": {"cell": {"a": 4.273, "c": 21.747}, "sites": [["K", "3a", 0, 0, 0], ["La", "3b", 0, 0, 0.5], ["S", "6c", 0, 0, 0.2374]], "relaxed_in": "r²SCAN+rVV10", "starting_structure": "a measured one from the Crystallography Open Database"}, "values": {"gap_slope_with_pressure_meV_per_GPa": -38.3, "gap_slope_with_log_volume_eV": 1.59, "least_direct_gap_slope_with_log_volume_eV": 1.95, "hydrostatic_bulk_modulus_GPa": 41.5}, "ground_state": {"method": "r²SCAN+rVV10", "program": "dft", "energy_above_hull_meV_per_atom": 0, "band_gap_eV": 2.94, "magnetic_order": "none"}, "notes_on_the_results": {"notes": ["With 2% less and more volume (steps of 0.02 in ln V), and the shape and atoms relaxed, the pressure changes by +0.87 and −0.79 GPa, which is a bulk modulus of 41.5 GPa. Each 1% of volume changes a by 0.25% and c by 0.49%.", "The r²SCAN+rVV10 gap changes by −33 meV when squeezed and by +31 meV when stretched, so dE/d ln V is 1.59 eV and dE/dP is −38.3 meV per GPa.", "The least direct gap changes by −40 meV when squeezed and by +38 meV when stretched, so its dE/d ln V is 1.95 eV and its dE/dP is −47.0 meV per GPa."]}, "run_times": {"this_property": ["r²SCAN+rVV10 relaxation in a fixed cell, 5 runs (4 atoms, 392 k-points): from 6 s to 13 s (both of those: 2 steps) on 4 vCPUs (AMD EPYC), summing to 44 s.", "r²SCAN+rVV10 single point with band energies, 3 runs (4 atoms, 108 k-points, bands at 39 k-points): 7 to 8 s each on 4 vCPUs (AMD EPYC), summing to 22 s.", "Together these used 4.4 vCPU-minutes."]}}